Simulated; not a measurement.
{"series": "Films of ScPd (space group Pm-3m) with diffuse faces", "what_changes": "the face and the current's direction", "about": "These values are gathered from the members' own records, and the series may have further members that aren't given here. A pair of members is compared in the methods that have both. The methods disagree on it if two put it in opposite orders, each by more than any stated margin, and it's otherwise too close to tell if one is within that margin. Signs are counted likewise. A percentage is null where the mean size is within the margin. Agreement between methods doesn't show that they're right.", "quantities": [{"quantity": "the resistivity at 10 nm and 295 K, in µΩ cm", "methods_and_checks": ["Plane-wave PAW DFT, on perfect crystals, each at its functional's own 0 K lattice. Each film or square line is a flawless single crystal at 295 K, with the bulk's bands, and with walls that are assumed to scatter every electron diffusely. Grain boundaries, liners, surface states and confinement are left out, so the narrowest widths only show that model's limit. It's solved in the relaxation-time approximation, in which each state takes the transport time of the nearest patch of the Fermi surface in the bulk's full Boltzmann solution for scattering by phonons. A mean is over 192 evenly spread orientations, as for long grains in series. This model passed its lab check on elemental metals' films. With diffuse faces the main method differed from 16 measured rises in resistivity of thin single-crystal films, of 6 elemental metals and nearly all from one laboratory, by 39% on average (12 too low), where our limit for passing is 50%, and gave about half of the one magnet's. It differed from 12 less certain values by a factor of 1.5 on average. An earlier study of this model missed a stricter limit on more films. Lines are unchecked. No compound has a firm check. The indices count a conventional cell whose a, b and c are 3.29, 3.29 and 3.29 Å. In RPBE the program warned that its phonons hadn't converged with their meshes."], "members": [{"member": "(001), with the current along [100]", "r²SCAN": 12.6, "PBEsol": 14.0, "RPBE": 12.8, "r²SCAN with spin–orbit coupling": 12.9}, {"member": "(001), with the current at right angles to [100]", "r²SCAN": 12.6, "PBEsol": 14.0, "RPBE": 12.8, "r²SCAN with spin–orbit coupling": 12.9}, {"member": "(110), with the current along [001]", "r²SCAN": 12.9, "PBEsol": 14.4, "RPBE": 13.2, "r²SCAN with spin–orbit coupling": 13.2}, {"member": "(110), with the current at right angles to [001]", "r²SCAN": 15.7, "PBEsol": 16.7, "RPBE": 16.0, "r²SCAN with spin–orbit coupling": 16.1}, {"member": "(111), with the current along [10-1]", "r²SCAN": 14.9, "PBEsol": 16.0, "RPBE": 15.2, "r²SCAN with spin–orbit coupling": 15.3}, {"member": "(111), with the current at right angles to [10-1]", "r²SCAN": 14.9, "PBEsol": 16.0, "RPBE": 15.2, "r²SCAN with spin–orbit coupling": 15.3}], "agreement": {"margin": 0.1, "all methods": {"on_each_member's_sign": {"agree": 6, "disagree": 0}, "on_each_pair's_order": {"agree": 13, "disagree": 0, "too_close_to_tell": 2}}, "PBEsol against r²SCAN": {"on_each_member's_sign": {"agree": 6, "disagree": 0}, "on_each_pair's_order": {"agree": 13, "disagree": 0, "too_close_to_tell": 2}, "mean_difference": 1.25, "mean_absolute_difference_as_percent_of_the_mean_size": 9.0, "mean_absolute_difference_in_changes_between_members_as_percent_of_their_mean_size": 15.2}, "RPBE against r²SCAN": {"on_each_member's_sign": {"agree": 6, "disagree": 0}, "on_each_pair's_order": {"agree": 13, "disagree": 0, "too_close_to_tell": 2}, "mean_difference": 0.267, "mean_absolute_difference_as_percent_of_the_mean_size": 1.9, "mean_absolute_difference_in_changes_between_members_as_percent_of_their_mean_size": 3.3}, "r²SCAN with spin–orbit coupling against r²SCAN": {"on_each_member's_sign": {"agree": 6, "disagree": 0}, "on_each_pair's_order": {"agree": 13, "disagree": 0, "too_close_to_tell": 2}, "mean_difference": 0.35, "mean_absolute_difference_as_percent_of_the_mean_size": 2.5, "mean_absolute_difference_in_changes_between_members_as_percent_of_their_mean_size": 3.7}}}]}